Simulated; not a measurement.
{"formula": "Cs2RhBr4F2", "space_group": "I4/mmm", "property": "magnetic ordering temperature, exchange couplings and magnons", "method": {"name": "r²SCAN+rVV10 fit to collinear orders' energies, with a classical Monte Carlo", "program": "The DFT code and UppASD 6.0.2", "known_error": "On insulators in our tests, it came within a quarter of the measured ordering temperature for 8 of 17, and was mostly too high."}, "notes": ["These values belong to the calculated collinear order, which may well not be the real one, and another order would have others.", "The couplings are from the energies of collinear orders, with the relaxed crystal held. 10 runs were made, in cells of up to 36 atoms. The k-meshes have 16 to 36 points. The order's distortion, which is averaged out of the structure, is left out of these runs too. It lowers the calculated order, so the model can understate that order's stability and its ordering temperature.", "The Curie–Weiss temperature is much rougher than an ordering temperature, and can have the wrong sign where couplings compete.", "With the same couplings, quantum spins S would have mean-field and Curie–Weiss temperatures (S + 1)/S times as large as these classical ones.", "The remaining notes are on the crystal's structure and ground state.", "Without a U, the gap in r²SCAN+rVV10 of a compound with moments on an open d shell can be several times too narrow.", "r²SCAN+rVV10 can choose the wrong magnetic order, or give one to a crystal that really has none."], "caution": "Some of these results are doubtful; see the notes after them.", "values": {"curie_temperature_K": null}, "structure": {"cell": {"a": 7.225, "c": 10.479}, "sites": [["Cs", "4d", 0, 0.5, 0.25], ["Rh", "2a", 0, 0, 0], ["Br", "8h", 0.2426, 0.2426, 0], ["F", "4e", 0, 0, 0.1833]], "relaxed_in": "r²SCAN+rVV10", "starting_structure": "a calculated one, made by putting other elements into a structure from the Materials Project or the Crystallography Open Database and relaxing it with the learned potential PET-OMat"}, "ground_state": {"method": "r²SCAN+rVV10", "program": "dft", "energy_above_hull_meV_per_atom": 75, "magnetic_order": "ferromagnetic", "kind_of_order_is_decided_in_this_method": false}, "notes_on_the_results": {"notes": ["Those differ slightly, which adds to the error of any difference between the runs, and can by itself fail a check.", "The fit is too poor for any of the figures below to be given as a value. Such a misfit comes from couplings of more than two spins, from orbitals that are filled differently in different orders, or from longer couplings than could be fitted.", "They are fitted to E = −Σ J e·e over pairs of unit vectors, so a positive J favours parallel spins. There are 2 couplings, out to 7.3 Å, which take in those of longer bonds. Of the couplings, 1 is too small to tell from none, and taken as none. The fit misses the energies by 3.5 meV per spin, where those energies span 14 meV per spin. The spins are Rh 1.0 μB, by the orders' net moments.", "The chief couplings in meV, each with the first atom's number of such neighbours: Rh–Rh +0.77 (8 at 7.32 Å).", "All of one atom's couplings add up to: Rh +6.18 meV.", "In the model this order is stable against every small turn, so no spiral, canting or other order lies lower.", "In a classical Monte Carlo (UppASD) it orders at 19 K, against 24 K in mean field. The Curie–Weiss temperature is +24 K for these classical spins.", "Magnons, by UppASD's linear spin-wave theory without anisotropy: their band is 25 meV wide, and the stiffness D of ħω = Dq² is 103 meV Å², the geometric mean of three principal values that run from 81 to 170. That is an exchange stiffness A of 0.15 pJ/m.", "The remaining notes are on the crystal's structure and ground state.", "The magnetic order is undecided, since the lowest states are too close to rank with confidence.", "A distortion to a lower symmetry strains the crystal by up to 1.3% and shifts atoms by up to 0.02 Å, which is averaged out in the structure that is given.", "The ground state leaves out spin–orbit coupling, which is strong on Rh, and can change or remove the moments, and with them the order and any gap."]}, "run_times": {"this_property": ["r²SCAN+rVV10 single point, 8 runs (spin-polarised): from 6 s (18 atoms, 32 k-points) to 51 s (36 atoms, 16 k-points) on 16 vCPUs, summing to 2.9 min.", "r²SCAN+rVV10 single point, 2 runs (18 atoms, 36 k-points, spin-polarised): 96 s to 2.3 min each on 4 vCPUs (Intel Xeon).", "UppASD, classical Heisenberg Monte Carlo temperature scan with the model's ground state and spin waves (1 spin and 4 couplings per cell, supercells of some thousands of spins): 19 s on 16 vCPUs (AMD EPYC).", "Together these used 67 vCPU-minutes."]}}